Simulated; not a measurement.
{"formula": "Pu3Si2", "space_group": "P2_1/c", "property": "a calculation that gave no result", "of": {"calculation": "harmonic phonons", "settings": {"functional": "r2SCAN", "listed": true}}, "method": {"name": "harmonic phonons, for the crystal as relaxed in r²SCAN", "program": "dft"}, "notes": ["The remaining notes are on the crystal's structure and ground state.", "The crystal's structure is within 0.1 Å of space group P4/mnc.", "A partly filled 5f shell has several states in r²SCAN, and a calculation can end in one that is up to 0.1 eV per atom above the lowest, with another gap and another ranking of the magnetic orders. In our tests, r²SCAN's volumes for metals with moments on plutonium ran from 6% too small to 10% too large. An order of the 5f electrons can distort a crystal far more here than it really does: in our tests it strained a cubic one by 3.5%.", "The ground state's moments on plutonium are the spins alone, without the orbital moments that spin–orbit coupling brings. The real moments on plutonium, and their order, may be quite different, and in many such metals they vanish.", "DFT can miss strong correlation in the 5f bands of plutonium, so the real states at the Fermi level may be quite different.", "r²SCAN can give a metal moments that are too large, or that the real one lacks, and can choose the wrong order."], "caution": "The crystal's structure or ground state is in some doubt; see the notes after the results.", "structure": {"cell": {"a": 7.543, "b": 7.534, "c": 11.178, "beta": 132.25}, "sites": [["Pu", "4e", 0.1605, 0.191, 0.4979], ["Pu", "4e", 0.2826, 0.0019, 0.2829], ["Pu", "4e", 0.3114, 0.6621, 0.5018], ["Si", "4e", 0.137, 0.1125, 0.7496], ["Si", "4e", 0.3626, 0.6136, 0.2499]], "relaxed_in": "r²SCAN", "starting_structure": "a calculated one from the Materials Project"}, "ground_state": {"method": "r²SCAN", "program": "dft", "energy_above_hull_meV_per_atom": 43, "magnetic_order": "ferromagnetic"}, "notes_on_the_results": {"notes": ["It was stopped before it finished.", "The remaining notes are on the crystal's structure and ground state.", "The crystal's relaxation began in space group P4/mbm with 10 atoms in the primitive cell, and didn't keep that symmetry.", "One compound that might be among its lowest competing phases, Pu₅Si₄ (structure by analogy, space group P4_12_12, with 36 atoms in its primitive cell), went uncalculated, so the energy above the hull may be too low.", "Spin–orbit coupling takes the ground state's density of states at the Fermi level from 1.07 to 1.34 per eV per atom. So large a change may come from a sharp peak, and is then unreliable."]}, "run_times": {"this_calculation": ["r²SCAN single point (20 atoms, 96 k-points, spin-polarised): 28 min on 16 vCPUs (AMD EPYC).", "r²SCAN single point, 113 runs (spin-polarised): from 9.3 min (20 atoms, 96 k-points) to 2.2 h (40 atoms, 48 k-points) on 32 vCPUs, summing to 94 h.", "r²SCAN single point, with its SCF unconverged, 142 runs (spin-polarised): from 8.9 min (20 atoms, 96 k-points) to 88 min (40 atoms, 48 k-points) on 16 vCPUs, summing to 95 h.", "Together these used 4524 vCPU-hours."]}}